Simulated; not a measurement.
{"formula": "SrVO2(SeO3)F", "space_group": "Pbca", "property": "point defect", "of": {"defect": "interstitial F"}, "method": {"name": "HSE06 supercell at one k-point, with the atoms held where r²SCAN left them after a search in PBEsol, and corrected for its size", "program": "VASP 6.6.1, with our DFT code for the band gap and the permittivities, and pydefect 0.10.1 for the correction"}, "notes": ["Charges from +1 to −1 were calculated, in a supercell of 144 atoms whose images lie 12.7 Å apart. There, at one mean-value k-point, away from Γ, VASP relaxed nine defect structures with PBEsol, and then, with r²SCAN, the best at each charge that the defect held. A relaxation stops, often at its first step in the second functional, once it is predicted to gain under 4 meV more in the first or 8 meV in the second, and that gain is counted. One that runs out of steps may have up to 50 meV left. The size correction (after Kumagai and Oba) uses a static permittivity of 7.0 to 12.9 by axis.", "In such a compound of V, HSE06's gap may be too wide as well as too narrow, and the levels' depths err with it.", "The remaining notes are on the crystal's structure and ground state.", "In our tests on thirteen oxides of pentavalent V, the gap in r²SCAN was from 13% narrower than the measured one to 30% wider, and more often wider."], "caution": "Some of these results are doubtful; see the notes after them.", "values": {"host_band_gap_eV": 4.49, "stable_charges": [1, 0, -1], "transition_levels": [{"charges": "+1/0", "above_valence_band_eV": 1.98, "below_conduction_band_eV": 2.51}, {"charges": "0/-1", "above_valence_band_eV": 3.28, "below_conduction_band_eV": 1.2}]}, "structure": {"cell": {"a": 8.033, "b": 12.888, "c": 9.806}, "sites": [["Sr", "8c", 0.136, 0.1792, 0.2341], ["V", "8c", 0.0862, 0.5962, 0.9511], ["Se", "8c", 0.1707, 0.5915, 0.5542], ["O", "8c", 0.0484, 0.0158, 0.373], ["O", "8c", 0.1284, 0.6122, 0.391], ["O", "8c", 0.1363, 0.1545, 0.5692], ["O", "8c", 0.1859, 0.6684, 0.8428], ["O", "8c", 0.2288, 0.0387, 0.0575], ["F", "8c", 0.0982, 0.7011, 0.1061]], "relaxed_in": "r²SCAN", "starting_structure": "a measured one from the Crystallography Open Database"}, "ground_state": {"method": "r²SCAN", "program": "our DFT code", "energy_above_hull_meV_per_atom": 0, "magnetic_order": "none"}, "notes_on_the_results": {"notes": ["VASP then ran HSE06 on three of the defect's structures and on the perfect cell, with the atoms held. Those are the states that were stable in r²SCAN or might become so, and the hybrid hasn't tested any other charge. The valence-band top is the perfect cell's highest level, moved by r²SCAN's step from its k-point to the true top, and the gap of 4.5 eV is HSE06's by our DFT code.", "As the Fermi level rises through the gap, the defect's charge goes from +1 to 0, then −1. (+1/0) lies 1.98 eV above the valence-band top and 2.51 eV below the conduction-band bottom. (0/−1) lies 3.28 eV above the valence-band top and 1.20 eV below the conduction-band bottom.", "Counting from the valence-band top, the study from r²SCAN's energies, in the same gap, has (+1/0) at 2.35 eV; (0/−1) at 2.66 eV.", "At a charge of −1, it has 1 Se at 1.87 Å. At a charge of 0, with one unpaired electron and 71% of the atoms' spin on one V, it has 1 V at 1.89 Å and 1 Sr at 2.55 Å, and one O atom has moved 2.4 Å away from it. At a charge of +1, it has 1 V at 1.81 Å, and one O atom has moved 2.4 Å away from it.", "At a charge of 0, HSE06 leaves a force of 1.4 eV/Å, net of any in the perfect cell, on an atom, so that state might gain up to some tenths of an eV by relaxing.", "Each charge's spin was chosen at a k-point that splits degenerate levels, and in PBEsol unless another came close there, so a higher one may be the true one. Only its likeliest places were calculated, so a lower one may have been missed. At a charge of 0 and +1 it has pushed one O so far that it may have taken that atom's site, and left that atom as the interstitial. The two may then cost less apart. Only the nearest neighbours are listed, so longer bonds may be left out."], "on_the_method": {"known_error": "This sort of defect wasn't checked systematically, but donors' levels deeper than 0.1 eV were 0.3 eV from measured ones on average, and anion vacancies' 0.5 eV."}}, "run_times": {"this_property": ["Our DFT code, r²SCAN single point (72 atoms, 12 k-points): 19 s on 16 vCPUs (AMD EPYC).", "Our DFT code, HSE06 single point with band energies (72 atoms, 4 k-points, bands at 1 k-point): 4.0 min on 32 vCPUs (AMD EPYC).", "Our DFT code, r²SCAN single point with band energies (72 atoms, 24 k-points, bands at 4 k-points): 27 s on 16 vCPUs (AMD EPYC).", "Our DFT code, r²SCAN DFPT Γ-point phonons, permittivity and Born charges with their ground state (72 atoms, 12 k-points, further k-points of its own for the field's response): 7.2 min on 16 vCPUs (AMD EPYC).", "pydefect, finite-size charge corrections, 12 runs: 2 to 5 s each on 4 vCPUs (AMD EPYC), summing to 38 s.", "Its runs, timed or not, include those on the perfect crystal, and the semilocal search for the defect's structures."]}}